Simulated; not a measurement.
{"formula": "NiPt", "space_group": "R-3m", "property": "surface energy and work function", "of": {"face": "(1 0 -1 1)", "terminations": ["Ni, with Pt at 1.15 Å beneath it as cut", "Pt, with Ni at 1.15 Å beneath it as cut"]}, "method": {"name": "r²SCAN on a slab", "program": "dft", "known_error": "In our r²SCAN tests on four faces of Fe and Ni, work functions were 0.25 to 1.0 eV too low, and Fe's mean surface energy matched measurement; other magnets' are untested."}, "notes": ["The slab was started in the crystal's magnetic order, and no other was tried at the face.", "The surface stress is rough: in our test on one face of a metal, it went from 0.8 to 1.9 N/m with the mesh and the thickness.", "The moments are sizes, for each element's outermost atoms, however deep those lie. Each is within a sphere whose radius is about 0.4 of its atom's shortest bond, so a change in that bond at the face changes the value by that alone.", "The cut breaks 25.8 Ni–Pt (2.63 Å), 17.2 Ni–Ni (2.70 Å) and 17.2 Pt–Pt (2.70 Å) bonds per nm², for the two new faces together.", "The slab's two sides differ, so its energy and stress are their means, and any pair of numbers is in the order of the terminations.", "The slab is bare and stoichiometric. A learned potential (PET-OMat) chose its cut and starting positions, from which r²SCAN relaxed it, with its middle held. A reconstruction may have been missed, and no other thickness was tried.", "The values leave out spin–orbit coupling.", "The remaining notes are on the crystal's structure and ground state.", "r²SCAN can give a metal moments that are too large, or that the real one lacks, and can choose the wrong order."], "caution": "The crystal's structure or ground state is in some doubt; see the notes after the results.", "values": {"mean_surface_energy_J_per_m2": 2.19, "work_function_eV": [4.73, 5.15], "mean_tensile_surface_stress_averaged_over_directions_N_per_m": 1.7, "outer_atoms_move_out_from_slab_middle_A": [{"Ni": -0.32}, {"Pt": -0.03}], "moment_within_spheres_of_topmost_atoms_μB": [{"Ni": 1.11}, {"Ni": 1.15}], "their_moment_within_spheres_in_the_crystal_μB": [{"Ni": 1.02}, {"Ni": 1.02}]}, "structure": {"cell": {"a": 2.702, "c": 12.707}, "sites": [["Ni", "3a", 0, 0, 0], ["Pt", "3b", 0, 0, 0.5]], "relaxed_in": "r²SCAN", "starting_structure": "a calculated one from the Materials Project", "slab": {"atoms": 14, "thickness_A": 16.1, "surface_cell": {"a": 2.7, "b": 4.51, "gamma": 107.4}}}, "ground_state": {"method": "r²SCAN", "program": "dft", "energy_above_hull_meV_per_atom": 20, "magnetic_order": "ferromagnetic"}, "notes_on_the_results": {"notes": ["Another cut of this face gives 2.29 J/m².", "The remaining notes are on the crystal's structure and ground state.", "The crystal lies 20 meV per atom above another structure of this formula, one from the Materials Project in space group P4/mmm."]}, "run_times": {"this_property": ["The learned potential PET-OMat, first guess at the structure, which DFT may not use (2 atoms): 8 s on 4 vCPUs (AMD EPYC).", "The learned potential PET-OMat, screening and relaxations of candidate slabs, 3 runs (at most 96 atoms): from 19 s (1 face) to 94 s (12 faces) on 16 vCPUs (AMD EPYC), summing to 2.3 min.", "r²SCAN relaxation in a fixed cell, 4 runs (spin-polarised, cell with vacuum): from 20 s (8 atoms, 196 k-points, 4 steps) to 3.1 min (28 atoms, 70 k-points, 6 steps) on 16 vCPUs (AMD EPYC), summing to 6.3 min.", "r²SCAN single point, 4 runs (spin-polarised): from 51 s (4 atoms, 4,060 k-points) to 3.3 min (14 atoms, 240 k-points, cell with vacuum) on 16 vCPUs (AMD EPYC), summing to 7.7 min.", "r²SCAN single point, 4 runs (spin-polarised): from 55 s (2 atoms, 6,400 k-points) to 2.2 min (2 atoms, 7,200 k-points) on 4 vCPUs (AMD EPYC), summing to 6.4 min.", "Together these used 4.8 vCPU-hours.", "These runs were for 4 cuts of its faces together."]}}